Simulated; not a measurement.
{"material": "amorphous SiO₂/largely crystalline HfO₂ with an oxide layer of 75% Ta and 25% Ba", "family": "dipole layers between amorphous silica and largely crystalline hafnia", "design": {"dopant": "Ta", "codopant": "Ba", "share": 25}, "added_cations_1e14_per_cm2": {"Ba": 1.81, "Ta": 5.44}, "method": "Learned potentials made this structure. NEP89 quenched the two films, and PET-MAD relaxed them, and then, with every mass set to 25 u, melted the middle of the stack at 5000 K, held it at 3200 K for 4.5 ps, cooled it to 1400 K in 9 ps and then to 100 K, and relaxed it. r²SCAN at 500 eV (PAW, Γ point, dipole correction) then relaxed it for up to 12 steps, towards 0.12 eV/Å. Atoms tagged 0 stayed where the potentials put them, and those tagged 2 moved as one body. The undoped stacks' and crystalline oxides' values were calculated beforehand in the DFT code, with the same PAW files. A threshold shift is the vacuum step of a blank, which is the same stack with a layer of HfO₂, less this stack's.", "check_against_measurements": "This method missed its check: for six elements, differences between mean shifts were 0.32 V off, where 0.25 was allowed and predicting no change gives 0.44. That supports a large change's direction, and not its size. The other quantities are unchecked. No measured shift was compared for Ba.", "limits": "There is no silicon channel, gate metal or fixed charge, and the layer was put at the interface by hand. The potentials have no explicit long-range electrostatics. PET-MAD's energies favour large dipoles more than r²SCAN's do, so it probably exaggerates differences between layers. The slab's free faces can set its gap. The melt's height is fixed by an assumed volume for each oxide, which the added thickness mostly repeats.", "note": "This is one small glass. Its step scatters from glass to glass by 0.6 to 1.2 V, depending on the layer, so only the mean of many is a prediction. A state's shares are as the DFT code divides it among the atoms, and another division would give other shares.", "zero_of_the_shifts": "The blank only adds HfO₂ to HfO₂, which should shift nothing, yet its vacuum step lies 0.26 ± 0.05 V from that of the stack with no layer, for an unknown cause. So the zero of these shifts is unsure by about that much, and those from the blank were mostly more negative than the measured ones.", "threshold_shift_of_all_cells_V": {"mean": -0.51, "standard_error": 0.082, "cells": 127, "mean_from_the_stack_with_no_layer": -0.246}, "r2SCAN": {"vacuum_step_hafnia_less_silica_eV": -1.275, "slab_gap_eV": 3.986, "highest_filled_state_shares": {"O": 0.94, "Si": 0.01, "Hf": 0.03, "Ta": 0.01, "Ba": 0.01}, "lowest_empty_state_shares": {"O": 0.38, "Si": 0.0, "Hf": 0.11, "Ta": 0.49, "Ba": 0.02}, "threshold_shift_V": -0.02, "largest_force_left_eV_per_angstrom": 2.047, "dopants": {"Ba": {"effective_coordination_number": 5.3, "oxygen_bond_angstrom": 2.721, "share_of_its_oxygens_on_Si": 0.36, "share_of_its_oxygens_on_Hf": 0.55}, "Ta": {"effective_coordination_number": 5.25, "oxygen_bond_angstrom": 1.952, "share_of_its_oxygens_on_Si": 0.21, "share_of_its_oxygens_on_Hf": 0.69}}, "Si_O_Si_bridges": 43, "oxygens_on_one_Si": 10, "O_O_bonds": 0}, "structure_from_the_learned_potentials": {"cell_angstrom": [10.5, 10.5, 30.0], "elements": "O O Si O O O O Si O O O Si O O O Si O Si Si O O O O O O O Si O Si Si O O O Si O O Si O Si O Si O O O O Si O O Si O Si O O O O Si O O Si O O Si Si O O Si Si O Si Si O O O O Hf O O O O O O O O O Hf Hf O Hf Hf O O Hf O Hf O O O Hf O Hf Hf O O O O O O Hf Hf O O O Hf Hf O O Hf O Hf O O Hf O O O Hf O O O O Hf Hf O Hf O O O Hf O O O O Hf Hf Ta O Ta Ba Ta O O O O O O O Ba Ta O Ta O O O O O Ta O O O", "tags": "1000100110000110010010110010011010101111100110011111001110000100111100112212111222122212111221121121212122212211121212112222122111122211211121211111111111111111111111111", "positions_angstrom": [[6.345, 8.996, 10.051], [10.329, 9.98, 5.6], [3.38, 1.358, 6.304], [6.757, 5.049, 8.497], [0.886, 9.22, 9.97], [6.169, 8.656, 5.8], [4.841, 9.188, 7.983], [3.744, 9.182, 12.859], [3.731, 4.263, 14.884], [3.032, 5.545, 5.375], [8.821, 7.913, 5.676], [7.364, 7.682, 6.344], [7.902, 3.769, 6.528], [8.452, 7.392, 10.361], [3.354, 1.877, 10.628], [0.332, 0.782, 6.419], [10.494, 8.426, 7.709], [4.258, 2.039, 9.287], [10.331, 9.633, 8.798], [9.469, 2.91, 8.525], [9.257, 4.892, 10.471], [4.723, 3.605, 9.125], [4.996, 6.041, 10.286], [5.407, 0.88, 9.486], [10.488, 4.592, 6.82], [1.016, 7.548, 5.41], [10.113, 3.67, 9.822], [3.54, 8.05, 6.038], [9.413, 3.357, 6.964], [3.942, 6.549, 11.425], [7.805, 2.098, 18.788], [0.295, 0.471, 8.022], [8.247, 0.479, 12.22], [10.304, 8.426, 6.078], [3.299, 9.203, 14.412], [1.853, 0.997, 5.983], [2.266, 8.728, 10.615], [6.243, 8.385, 16.984], [3.653, 1.516, 12.197], [3.647, 5.297, 12.416], [8.278, 2.019, 17.202], [9.912, 2.078, 6.096], [6.963, 6.157, 6.04], [5.956, 4.684, 13.601], [0.941, 4.463, 9.294], [3.625, 4.202, 6.142], [1.872, 6.428, 7.541], [4.492, 7.822, 12.337], [7.738, 8.475, 9.405], [3.599, 9.471, 10.078], [5.752, 4.7, 9.73], [9.494, 0.935, 17.007], [3.558, 1.579, 7.91], [3.666, 2.724, 5.452], [4.499, 2.764, 12.788], [5.065, 9.786, 9.442], [4.471, 0.079, 12.404], [4.324, 0.111, 5.836], [2.386, 6.914, 6.057], [5.187, 4.408, 6.509], [7.48, 7.823, 7.943], [8.991, 6.237, 11.321], [4.714, 9.126, 6.381], [2.556, 3.998, 7.365], [10.246, 6.722, 12.251], [7.099, 4.436, 12.476], [4.385, 4.24, 13.439], [2.605, 7.123, 10.661], [6.7, 4.818, 6.886], [1.29, 4.928, 7.777], [6.518, 4.045, 11.008], [8.806, 9.708, 9.305], [6.365, 5.799, 24.56], [1.115, 8.553, 22.8], [4.717, 0.792, 20.53], [1.106, 5.825, 22.608], [0.856, 7.417, 19.006], [3.86, 6.716, 16.01], [8.277, 9.896, 19.035], [4.619, 8.555, 22.788], [4.617, 0.58, 22.603], [6.365, 0.549, 24.556], [2.843, 9.09, 17.414], [2.862, 5.8, 24.554], [9.868, 9.673, 23.097], [8.113, 1.836, 24.193], [4.799, 2.312, 19.172], [8.114, 7.085, 24.19], [1.038, 1.057, 20.431], [9.75, 9.892, 21.042], [4.759, 4.792, 19.193], [4.615, 1.838, 24.187], [4.614, 3.303, 22.798], [4.302, 8.689, 16.285], [6.456, 4.731, 21.02], [9.865, 8.238, 24.625], [4.54, 7.864, 19.108], [8.158, 0.883, 20.504], [6.363, 8.24, 24.612], [2.584, 8.613, 19.299], [4.614, 7.09, 24.182], [6.328, 9.931, 20.902], [6.362, 2.99, 24.621], [5.285, 0.034, 18.599], [1.111, 3.301, 22.797], [9.862, 5.796, 24.56], [8.121, 8.55, 22.8], [1.056, 5.956, 20.546], [9.86, 4.42, 23.09], [9.861, 2.988, 24.618], [2.775, 7.128, 20.751], [9.896, 4.811, 20.894], [4.66, 6.297, 20.493], [2.861, 4.421, 23.09], [0.87, 9.937, 19.182], [2.868, 8.239, 24.611], [1.481, 0.127, 14.308], [9.868, 0.547, 24.569], [3.039, 3.4, 19.048], [3.059, 9.911, 20.812], [2.862, 2.989, 24.617], [2.868, 9.672, 23.086], [8.12, 0.574, 22.612], [4.616, 5.825, 22.605], [2.574, 4.587, 20.78], [1.113, 1.836, 24.189], [2.869, 0.548, 24.554], [3.499, 2.471, 17.146], [4.796, 0.204, 15.938], [6.479, 2.082, 20.839], [8.185, 6.012, 20.466], [6.365, 4.421, 23.092], [8.111, 3.296, 22.797], [1.112, 7.087, 24.189], [2.373, 5.056, 17.904], [9.821, 1.918, 20.683], [8.112, 5.824, 22.608], [0.534, 2.366, 16.818], [10.261, 1.247, 13.952], [2.87, 1.93, 20.576], [1.11, 0.578, 22.608], [1.184, 2.454, 18.713], [6.371, 9.672, 23.086], [6.487, 8.712, 19.021], [5.127, 1.526, 17.212], [8.917, 7.014, 14.983], [2.541, 5.25, 16.045], [7.2, 5.456, 16.41], [9.27, 1.863, 12.52], [8.121, 3.301, 13.011], [2.216, 9.17, 12.195], [1.333, 6.449, 15.054], [7.739, 4.842, 18.882], [8.393, 7.467, 18.838], [0.14, 9.048, 14.278], [9.819, 7.341, 20.947], [8.141, 9.784, 15.431], [9.822, 8.642, 19.551], [9.076, 3.341, 16.711], [6.414, 3.546, 19.386], [7.035, 1.363, 16.368], [1.205, 3.9, 15.759], [1.544, 0.862, 16.014], [7.832, 5.868, 12.388], [6.482, 7.236, 20.519], [10.456, 7.226, 14.101], [2.301, 1.376, 13.02], [6.083, 3.367, 17.405], [10.245, 2.532, 10.976]]}, "structure_after_r2SCAN": {"cell_angstrom": [10.5, 10.5, 30.0], "elements": "O O Si O O O O Si O O O Si O O O Si O Si Si O O O O O O O Si O Si Si O O O Si O O Si O Si O Si O O O O Si O O Si O Si O O O O Si O O Si O O Si Si O O Si Si O Si Si O O O O Hf O O O O O O O O O Hf Hf O Hf Hf O O Hf O Hf O O O Hf O Hf Hf O O O O O O Hf Hf O O O Hf Hf O O Hf O Hf O O Hf O O O Hf O O O O Hf Hf O Hf O O O Hf O O O O Hf Hf Ta O Ta Ba Ta O O O O O O O Ba Ta O Ta O O O O O Ta O O O", "tags": "1000100110000110010010110010011010101111100110011111001110000100111100112212111222122212111221121121212122212211121212112222122111122211211121211111111111111111111111111", "positions_angstrom": [[6.324, 9.047, 10.046], [10.329, 9.98, 5.6], [3.38, 1.358, 6.304], [6.757, 5.049, 8.497], [0.872, 9.235, 9.95], [6.169, 8.656, 5.8], [4.841, 9.188, 7.983], [3.705, 9.186, 12.757], [3.32, 4.559, 14.486], [3.032, 5.545, 5.375], [8.821, 7.913, 5.676], [7.364, 7.682, 6.344], [7.902, 3.769, 6.528], [8.28, 7.32, 10.355], [3.292, 1.905, 10.638], [0.332, 0.782, 6.419], [10.494, 8.426, 7.709], [4.217, 2.057, 9.313], [10.331, 9.633, 8.798], [9.469, 2.91, 8.525], [9.334, 4.937, 10.54], [4.723, 3.605, 9.125], [5.044, 6.16, 10.089], [5.381, 0.913, 9.499], [10.488, 4.592, 6.82], [1.016, 7.548, 5.41], [10.119, 3.683, 9.838], [3.54, 8.05, 6.038], [9.413, 3.357, 6.964], [3.954, 6.595, 11.22], [7.142, 2.78, 18.383], [0.295, 0.471, 8.022], [8.482, 0.446, 12.66], [10.304, 8.426, 6.078], [3.458, 9.243, 14.331], [1.853, 0.997, 5.983], [2.256, 8.719, 10.544], [5.853, 9.109, 16.617], [3.592, 1.504, 12.217], [3.678, 5.231, 12.03], [7.393, 2.728, 16.739], [9.912, 2.078, 6.096], [6.963, 6.157, 6.04], [5.828, 4.778, 13.516], [0.948, 4.458, 9.283], [3.625, 4.202, 6.142], [1.872, 6.428, 7.541], [4.468, 7.816, 12.208], [7.698, 8.472, 9.411], [3.556, 9.531, 10.02], [5.735, 4.739, 9.701], [8.652, 1.646, 16.576], [3.558, 1.579, 7.91], [3.666, 2.724, 5.452], [4.453, 2.764, 12.794], [5.039, 9.823, 9.436], [4.443, 0.078, 12.285], [4.324, 0.111, 5.836], [2.386, 6.914, 6.057], [5.187, 4.408, 6.509], [7.48, 7.823, 7.943], [9.01, 6.3, 11.367], [4.714, 9.126, 6.381], [2.556, 3.998, 7.365], [10.249, 7.062, 12.12], [7.058, 4.475, 12.495], [4.266, 4.312, 13.246], [2.617, 7.128, 10.439], [6.7, 4.818, 6.886], [1.29, 4.928, 7.777], [6.491, 4.144, 11.006], [8.807, 9.674, 9.32], [5.762, 6.594, 24.144], [0.511, 9.348, 22.384], [4.057, 1.511, 20.114], [0.503, 6.62, 22.192], [0.195, 8.184, 18.549], [3.772, 6.788, 16.179], [7.692, 10.629, 18.678], [4.015, 9.349, 22.372], [4.014, 1.374, 22.187], [5.762, 1.343, 24.14], [2.149, 9.501, 16.713], [2.259, 6.595, 24.138], [9.264, 10.467, 22.681], [7.51, 2.63, 23.777], [4.115, 3.003, 18.744], [7.51, 7.879, 23.774], [0.375, 1.808, 20.052], [9.205, 10.706, 20.635], [4.147, 5.493, 18.803], [4.011, 2.632, 23.771], [4.01, 4.098, 22.382], [3.91, 8.73, 16.194], [5.839, 5.522, 20.609], [9.261, 9.032, 24.209], [3.935, 8.642, 18.508], [7.529, 1.664, 20.107], [5.759, 9.035, 24.196], [1.916, 9.389, 18.693], [4.011, 7.884, 23.766], [5.723, 10.719, 20.486], [5.759, 3.784, 24.205], [4.685, 0.772, 18.174], [0.507, 4.095, 22.381], [9.258, 6.59, 24.144], [7.517, 9.344, 22.384], [0.478, 6.717, 20.078], [9.256, 5.214, 22.674], [9.258, 3.782, 24.202], [2.172, 7.936, 20.17], [9.308, 5.606, 20.442], [4.021, 7.011, 20.085], [2.258, 5.216, 22.674], [0.257, 10.696, 18.735], [2.265, 9.034, 24.195], [1.679, 0.535, 14.924], [9.265, 1.342, 24.153], [2.355, 4.142, 18.822], [2.482, 10.653, 20.282], [2.259, 3.784, 24.201], [2.264, 10.467, 22.67], [7.517, 1.368, 22.196], [4.012, 6.619, 22.188], [2.078, 5.421, 20.494], [0.509, 2.631, 23.773], [2.266, 1.343, 24.138], [2.928, 3.696, 16.836], [3.534, 1.078, 15.698], [5.847, 2.89, 20.451], [7.577, 6.75, 20.056], [5.761, 5.216, 22.676], [7.508, 4.091, 22.381], [0.508, 7.881, 23.773], [1.578, 5.755, 17.778], [9.171, 2.702, 20.32], [7.509, 6.619, 22.192], [-0.244, 3.01, 16.571], [10.424, 1.819, 14.163], [2.228, 2.673, 20.292], [0.507, 1.372, 22.192], [0.487, 3.24, 18.447], [5.768, 10.467, 22.67], [5.943, 9.476, 18.633], [4.434, 2.198, 16.829], [9.022, 7.555, 14.754], [2.245, 5.382, 15.949], [6.913, 6.1, 15.947], [9.399, 2.003, 12.655], [8.006, 3.275, 13.005], [2.19, 9.038, 12.132], [1.43, 6.83, 14.768], [7.158, 5.527, 18.5], [7.824, 8.2, 18.472], [0.318, 9.61, 14.303], [9.237, 8.112, 20.594], [7.964, 10.216, 15.051], [9.227, 9.393, 19.207], [8.257, 3.998, 16.196], [5.785, 4.266, 18.976], [6.169, 1.867, 15.999], [0.625, 4.461, 15.561], [1.013, 1.568, 16.392], [7.934, 5.842, 12.511], [5.82, 7.978, 20.05], [10.603, 7.786, 13.921], [2.274, 1.298, 13.094], [5.599, 4.001, 16.98], [10.268, 2.536, 10.975]]}, "run_times": ["melt and quench of 2 cells with the learned potential PET-MAD, 64 runs (169 atoms): 2,035 to 5,130 s each on 4 vCPUs (AMD EPYC, Intel Xeon).", "r²SCAN relaxation, 128 runs (169 atoms): 124 to 1,449 s each on 16 vCPUs (AMD EPYC, Intel Xeon).", "HSE06 single point, 4 runs (169 atoms): 440 to 736 s each on 16 vCPUs (AMD EPYC, Intel Xeon)."]}